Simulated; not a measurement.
{"formula": "C15H10Br4N2", "space_group": "P-1", "property": "Bader charges", "method": {"name": "r²SCAN+rVV10, with Bader's analysis of the density", "program": "our DFT code", "known_error": "In our tests on over 100 crystals, our DFT code's and VASP's mean charges of an element differed by 0.01 e in the median, and by about 0.3 e at most, in perchlorates, where our DFT code's match a calculation with all the electrons."}, "notes": ["Sites are numbered by element in the order of the structure's list, and are given only where an element's atoms differ by 0.05 e or more.", "A Bader charge is not an oxidation state: in a salt it's usually smaller, and in an alloy it also counts how the atoms share the space.", "Our own script averages the atoms' charges, and gives any maximum of the density on a bond between two like atoms of a non-metal or metalloid to those atoms.", "The remaining notes are on the crystal's structure and ground state.", "In a crystal of molecules, the gap in r²SCAN+rVV10 was typically 35 to 45% narrower than by G₀W₀ in our tests."], "values": {"mean_charges_e": {"C": 0.02, "H": 0.05, "N": -0.28, "Br": -0.07}, "charges_of_unlike_sites_e": {"C1": 0.01, "C2": -0.1, "C3": 0.01, "C4": -0.02, "C5": 0.02, "C6": 0.09, "C7": -0.01, "C8": 0.03, "C9": 0.02, "C10": -0.1, "C11": 0.03, "C12": -0.1, "C13": 0.09, "C14": -0.1, "C15": 0.48, "H1": 0.04, "H2": 0.04, "H3": 0.03, "H4": 0.03, "H5": 0.09, "H6": 0.07, "H7": 0.03, "H8": 0.07, "H9": 0.07, "H10": 0.03, "N1": -0.65, "N2": 0.09}, "mean_basin_volumes_Å3": {"C": 10.0, "H": 6.8, "N": 14.3, "Br": 34.6}}, "structure": {"cell": {"a": 8.195, "b": 8.548, "c": 12.178, "alpha": 78.08, "beta": 82.19, "gamma": 71.23}, "sites": [["C", "2i", 0.0328, 0.2694, 0.4756], ["C", "2i", 0.04, 0.326, 0.6605], ["C", "2i", 0.0518, 0.6889, 0.4223], ["C", "2i", 0.0637, 0.7512, 0.6138], ["C", "2i", 0.2103, 0.2444, 0.4591], ["C", "2i", 0.2201, 0.2951, 0.6488], ["C", "2i", 0.2277, 0.9694, 0.2025], ["C", "2i", 0.2541, 0.22, 0.0605], ["C", "2i", 0.2568, 0.0527, 0.084], ["C", "2i", 0.273, 0.2989, 0.9505], ["C", "2i", 0.2841, 0.9665, 0.9945], ["C", "2i", 0.3001, 0.2545, 0.5445], ["C", "2i", 0.3009, 0.2165, 0.8577], ["C", "2i", 0.3077, 0.0465, 0.8851], ["C", "2i", 0.316, 0.3013, 0.7406], ["H", "2i", -0.0043, 0.2798, 0.3022], ["H", "2i", 0.0893, -0.0076, 0.226], ["H", "2i", 0.0656, 0.8812, 0.603], ["H", "2i", 0.1976, 0.6718, 0.6102], ["H", "2i", 0.1908, 0.663, 0.4081], ["H", "2i", 0.234, 0.2898, 0.1285], ["H", "2i", 0.2861, 0.834, 0.2126], ["H", "2i", 0.28, 0.214, 0.3802], ["H", "2i", 0.2904, 0.8353, 0.0105], ["H", "2i", 0.2808, 1.017, 0.2615], ["N", "2i", 0.4212, 0.3923, 0.7154], ["N", "2i", 0.4877, 0.5282, 0.3076], ["Br", "2i", 0.0871, 0.6041, 0.2063], ["Br", "2i", 0.2499, 0.5317, 0.9272], ["Br", "2i", 0.3564, 0.9129, 0.7706], ["Br", "2i", 0.4561, 0.8017, 0.4819]], "relaxed_in": "r²SCAN+rVV10", "starting_structure": "a measured one from the Crystallography Open Database"}, "ground_state": {"method": "r²SCAN+rVV10", "program": "our DFT code", "energy_above_hull_meV_per_atom": 356, "magnetic_order": "none"}, "notes_on_the_results": {"notes": ["The basins leave out 2% of the cell, where the density is under 0.001 electrons per bohr³."]}, "run_times": {"this_property": ["Our DFT code, r²SCAN+rVV10 single point with Bader charges (62 atoms, 60 k-points): 73 s on 16 vCPUs (Intel Xeon)."]}}